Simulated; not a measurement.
{"material": "CaPb₃ on Si(111)", "family": "metallic compounds on silicon and germanium", "design": {"semiconductor": "Si", "face": "(111)", "contact": "CaPb3"}, "name": "CaPb₃ on Si(111)", "semiconductor": "Si", "semiconductor_face": "(111)", "contact": "CaPb3", "contact_structure": "relaxed from COD 5910096", "contact_space_group": "Pm-3m", "spin": "none, so any magnetic order is left out", "terminating_element": null, "segregated_element": null, "method": "Periodic cells of alternating semiconductor and contact, each with two interfaces and its own orientation of the contact, which takes the strain. The learned potential PET-MAD chose each cell's endings and arrangement. Our DFT code then relaxed all but the semiconductor's middle in r²SCAN (PAW, 480 eV). A barrier joins r²SCAN's Fermi level to the bulk's HSE06 band edges through the electrostatic potential in that middle, with spin–orbit coupling in the valence edge. It and the interface energy are means of the cell's two interfaces. The interface energy is against the bulk semiconductor and the strained contact, whose strain energy is the learned potential's, at the chemical potentials given, which are in the middle of any range that is left free, and against the pure element for any added atoms. That with no reservoir has each cell at the potentials that favour it least, of those that the two crystals allow. A relaxation has settled once its forces are under 0.12 eV/Å and the next step promises under 0.03 eV, or once they are under 0.35 eV/Å and two steps have gained under 0.03 eV.", "check_against_measurements": {"summary": "This method failed its comparison with measurements on such contacts. Against published barriers of 12 compound contacts on Si and Ge, half of them sputtered nitrides and most with one reading, it was 0.30 eV off (root mean square). The difference between two contacts was 0.36 eV off, which is worse than the 0.26 eV of predicting none, and had the right sign in only 7 of 18 pairs that differ by 0.2 eV or more. Three of the nitrides, including the worst miss, had an amorphous layer at the interface, which the calculation lacks, but it fails without them too. SiGe and interface energies are unchecked. So these values are this method's, and aren't known to be a real contact's.", "properties": {}}, "notes": ["with one cell, the barrier is that of the arrangement found, and another search could give a different one", "every interface is clean and at 0 K; the search lets the outer 3 to 4 Å of each crystal mix, which for a reactive metal can take up most or all of the contact, as that may be only 11 Å thick", "the search is short and can miss the lowest arrangement, and the barriers have no image lowering or band bending", "the k-mesh is shifted to leave out the zone's centre, so states at a band's very edge aren't sampled; a negative barrier means that the Fermi level lies in the band, and its size is rough", "VASP supplied the band edges' small steps from the k-mesh to the true extrema, and the spin–orbit shift"], "electron_barrier_eV": 0.45, "hole_barrier_eV": 0.67, "hse06_band_gap_eV": 1.12, "interface_energy_J_per_m2": 0.43, "interface_energy_with_no_reservoir_J_per_m2": 0.93, "values_are": "means over the cells", "cells_without_a_result": 0, "barrier_standard_error_eV": 0.15, "barrier_standard_error_is": "from the difference between a cell's two interfaces", "chemical_potentials_against_the_elements_eV": {"Si": 0.0, "Ca": -0.8, "Pb": -0.27}, "cells": [{"contact_face": "(111)", "contact_strains_percent": [-4.2, -4.2], "area_angstrom2": 38.4, "formula": "Ca7Pb12Si48", "electron_barrier_eV": 0.45, "hole_barrier_eV": 0.67, "interface_energy_J_per_m2": 0.43, "rough_electron_barriers_at_the_semiconductors_upper_and_lower_faces_from_the_field_in_its_middle_eV": [0.3, 0.59], "k_mesh": [6, 6, 1], "largest_force_eV_per_angstrom": 0.07, "relaxation_settled": true, "thickest_mixed_layer_angstrom": 0.0, "contact_atoms": 19, "contact_atoms_over_3.6_angstrom_from_the_semiconductors": 12, "structure_from_the_learned_potential": {"lattice_angstrom": [[0.0, 6.662, 0.0], [-5.77, -3.331, 0.0], [1.265, 3.094, 39.714]], "species": ["Pb", "Pb", "Pb", "Ca", "Ca", "Pb", "Pb", "Ca", "Si", "Si", "Si", "Si", "Si", "Si", "Si", "Si", "Si", "Si", "Si", "Si", "Si", "Si", "Si", "Si", "Si", "Si", "Si", "Si", "Si", "Si", "Si", "Si", "Si", "Si", "Si", "Si", "Si", "Si", "Si", "Si", "Si", "Si", "Si", "Si", "Si", "Si", "Si", "Si", "Si", "Si", "Si", "Si", "Si", "Si", "Si", "Si", "Ca", "Ca", "Ca", "Pb", "Pb", "Pb", "Pb", "Pb", "Pb", "Pb", "Ca"], "cartesian_positions_angstrom": [[-3.404, 4.745, -17.249], [-3.455, 1.446, -17.113], [-0.43, 3.049, -16.79], [-0.583, -0.266, -17.035], [-2.499, 2.943, -14.059], [-2.457, -0.404, -14.152], [-5.306, -1.974, -14.118], [-5.39, 1.277, -13.541], [-1.916, -1.088, -11.459], [-3.787, 2.258, -11.414], [-5.748, -1.13, -11.436], [-1.883, 3.354, -10.615], [-3.831, 0.026, -10.616], [-5.741, 3.316, -10.6], [-1.907, 3.337, -8.246], [-3.848, -0.007, -8.253], [-0.005, 6.662, -8.244], [-3.844, 4.436, -7.467], [-1.926, 1.11, -7.466], [-5.76, 1.112, -7.458], [-1.923, 1.11, -5.104], [-3.846, -2.221, -5.104], [0.0, 4.442, -5.104], [0.0, 2.221, -4.318], [-1.923, -1.11, -4.318], [-3.846, 2.221, -4.318], [0.0, 2.221, -1.963], [-1.923, -1.11, -1.963], [-3.846, 2.221, -1.963], [-3.846, 0.0, -1.178], [0.0, 6.662, -1.178], [-1.923, 3.331, -1.178], [-3.846, 0.0, 1.178], [0.0, 6.662, 1.178], [-1.923, 3.331, 1.178], [-1.923, 1.11, 1.963], [-3.846, -2.221, 1.963], [0.0, 4.442, 1.963], [-1.923, 1.11, 4.318], [-3.846, -2.221, 4.318], [0.0, 4.442, 4.318], [0.0, 2.221, 5.104], [-1.923, -1.11, 5.104], [-3.846, 2.221, 5.104], [-5.775, -1.112, 7.464], [-1.928, 5.55, 7.464], [-3.852, 2.219, 7.463], [-3.852, -0.001, 8.239], [-5.775, 3.329, 8.239], [-1.93, 3.328, 8.24], [-3.86, 0.002, 10.592], [-1.943, 3.328, 10.594], [-0.013, 6.661, 10.593], [-3.865, -2.214, 11.504], [-0.021, 4.436, 11.498], [-1.933, 1.102, 11.504], [-3.879, 0.058, 13.639], [-5.74, 3.29, 13.644], [-1.975, 3.31, 13.625], [-3.809, 2.257, 16.117], [-3.756, -1.337, 16.619], [-1.118, 0.82, 16.615], [-0.701, 4.107, 16.591], [-3.096, -0.528, 19.746], [-0.158, 4.55, 19.701], [-0.22, 1.119, 19.659], [-3.031, 2.854, 19.307]]}, "structure_relaxed_in_r2scan": {"lattice_angstrom": [[0.0, 6.662, 0.0], [-5.77, -3.331, 0.0], [1.473, 3.048, 39.958]], "species": ["Pb", "Pb", "Pb", "Ca", "Ca", "Pb", "Pb", "Ca", "Si", "Si", "Si", "Si", "Si", "Si", "Si", "Si", "Si", "Si", "Si", "Si", "Si", "Si", "Si", "Si", "Si", "Si", "Si", "Si", "Si", "Si", "Si", "Si", "Si", "Si", "Si", "Si", "Si", "Si", "Si", "Si", "Si", "Si", "Si", "Si", "Si", "Si", "Si", "Si", "Si", "Si", "Si", "Si", "Si", "Si", "Si", "Si", "Ca", "Ca", "Ca", "Pb", "Pb", "Pb", "Pb", "Pb", "Pb", "Pb", "Ca"], "cartesian_positions_angstrom": [[-3.529, 4.899, -17.345], [-3.476, 1.506, -17.006], [-0.481, 3.1, -16.665], [-0.632, -0.257, -17.004], [-2.349, 2.813, -13.895], [-2.323, -0.558, -14.169], [-5.158, -2.092, -14.164], [-5.256, 1.189, -13.61], [-1.935, -1.066, -11.428], [-3.82, 2.264, -11.378], [-5.766, -1.11, -11.449], [-1.9, 3.366, -10.606], [-3.846, 0.028, -10.599], [-5.762, 3.344, -10.601], [-1.914, 3.342, -8.239], [-3.86, -0.003, -8.242], [-0.011, 6.67, -8.244], [-3.847, 4.439, -7.463], [-1.929, 1.111, -7.465], [-5.765, 1.118, -7.456], [-1.923, 1.11, -5.104], [-3.846, -2.221, -5.104], [0.0, 4.442, -5.104], [0.0, 2.221, -4.318], [-1.923, -1.11, -4.318], [-3.846, 2.221, -4.318], [0.0, 2.221, -1.963], [-1.923, -1.11, -1.963], [-3.846, 2.221, -1.963], [-3.846, 0.0, -1.178], [0.0, 6.662, -1.178], [-1.923, 3.331, -1.178], [-3.846, 0.0, 1.178], [0.0, 6.662, 1.178], [-1.923, 3.331, 1.178], [-1.923, 1.11, 1.963], [-3.846, -2.221, 1.963], [0.0, 4.442, 1.963], [-1.923, 1.11, 4.318], [-3.846, -2.221, 4.318], [0.0, 4.442, 4.318], [0.0, 2.221, 5.104], [-1.923, -1.11, 5.104], [-3.846, 2.221, 5.104], [-5.77, -1.126, 7.461], [-1.925, 5.537, 7.46], [-3.849, 2.202, 7.457], [-3.842, -0.02, 8.238], [-5.764, 3.309, 8.237], [-1.924, 3.31, 8.236], [-3.844, -0.034, 10.586], [-1.929, 3.302, 10.581], [0.006, 6.629, 10.583], [-3.858, -2.229, 11.499], [0.022, 4.401, 11.468], [-1.918, 1.051, 11.474], [-3.855, 0.028, 13.828], [-5.762, 3.246, 13.657], [-1.921, 3.25, 13.522], [-3.737, 2.594, 16.026], [-4.002, -1.033, 16.996], [-1.2, 1.028, 16.648], [-0.895, 4.449, 16.209], [-2.983, -0.619, 20.162], [-0.247, 4.615, 19.316], [-0.208, 1.225, 19.719], [-3.095, 2.798, 19.268]]}}], "notes_on_the_results": {"notes": ["the search could add or remove atoms at the chemical potentials given, as if from a reservoir, and the interface energy includes what that gained; had the two crystals been their only source, with pure elements left over, the same cells would give 0.93 J/m², or less if those elements reacted in turn"]}, "run_times": ["structure search with the learned potential PET-MAD (67 atoms): 286 s on 16 vCPUs (AMD EPYC).", "r²SCAN relaxation in our DFT code (67 atoms): 112 s on 16 vCPUs (Intel Xeon).", "r²SCAN single point in our DFT code (67 atoms): 128 s on 16 vCPUs (AMD EPYC)."]}